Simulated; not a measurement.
{"formula": "Ir2(SO4)3", "space_group": "R-3", "property": "relaxed structure and formation energy", "method": {"name": "r²SCAN", "program": "our DFT code", "known_error": "On oxides and halides in our tests, it missed measured formation enthalpies by 0.07 eV per atom and volumes by 1% on average. Its competing phases and elements may have used any of our builds. Put on one zero, their energies agreed within 0.13 meV per atom in nine of ten, but about one magnetic run in fifty ended in another state."}, "notes": ["A learned potential took the relaxation's first steps, and DFT finished it. No distortion of lower symmetry was looked for, except any that an order of spins or orbitals brings, so the crystal may be unstable against one.", "The values with spin–orbit coupling rest on a further run, with no atom moved. All the others leave it out. In our tests on six compounds, our DFT code and VASP differed by 0.01 eV per atom on average in the coupling's effect on the formation energy.", "The hull is built from a list of measured and predicted phases of these elements, in the same method. Most of those were relaxed by a learned potential and then loosely by DFT, which in a few left the potential's cell as it was.", "In our tests the cohesive energies of 22 transition metals missed by 0.4 eV per atom on average, and a compound carries its elements' errors in proportion.", "A label such as Ir1 counts that element's sites, in the structure's order.", "The formation energy is relative to fcc Ir, orthorhombic S₈ and O₂ molecules.", "Our list of phases has no other structure of this formula, so none was compared.", "In our tests on compounds of Rh, Ir, Pd, Pt or Au with oxygen or a halogen, the gap in r²SCAN was typically 30 to 50% narrower than HSE06's, which may itself be too wide.", "With spin–orbit coupling a gap in r²SCAN is usually too narrow, so it needn't be nearer the real one than the gap without."], "structure": {"cell": {"a": 8.169, "c": 22.211}, "sites": [["Ir", "6c", 0, 0, 0.1433], ["Ir", "6c", 0, 0, 0.3466], ["S", "18f", 0.0029, 0.2944, 0.7493], ["O", "18f", 0.0011, 0.2145, 0.8086], ["O", "18f", 0.0539, 0.2174, 0.0869], ["O", "18f", 0.097, 0.5281, 0.0671], ["O", "18f", 0.0939, 0.525, 0.3693]], "relaxed_in": "r²SCAN", "before_relaxation": {"source": "a guess, made by putting other elements into another crystal's structure, and relaxing or resizing it with learned potentials", "space_group": "R-3", "cell": {"a": 8.191, "c": 22.291}, "sites": [["Ir", "6c", 0, 0, 0.1431], ["Ir", "6c", 0, 0, 0.3469], ["S", "18f", 0.0029, 0.2934, 0.7493], ["O", "18f", 0.0017, 0.2137, 0.8084], ["O", "18f", 0.0538, 0.2188, 0.0871], ["O", "18f", 0.0949, 0.5271, 0.0667], ["O", "18f", 0.0952, 0.5265, 0.3699]]}}, "values": {"formation_energy_eV_per_atom": -1.094, "energy_above_hull_meV_per_atom": 0, "cohesive_energy_eV_per_atom": 4.46, "band_gap_eV": 2.44, "gap_is_direct": false, "least_direct_gap_eV": 2.48, "density_g_per_cm3": 5.22, "volume_Å3_per_atom": 12.58, "magnetic_order": "none", "formation_energy_with_spin_orbit_eV_per_atom": -1.106, "band_gap_with_spin_orbit_eV": 2.34, "least_direct_gap_with_spin_orbit_eV": 2.39, "dimensions_of_bonding": 3, "is_polar": false, "nearest_neighbours_Å": {"S–O": 1.47, "Ir–O": 2.02}, "neighbours": {"Ir1 and Ir2": "6 O at 2.02 to 2.06 Å [IrO₆ octahedron, angles 82 to 97°]", "S": "4 O (1 at 1.47, 2 at 1.48 and 1 at 1.49 Å)", "O1, O2, O3 and O4": "1 S at 1.47 to 1.49 Å and 1 Ir at 2.02 to 2.06 Å (S–O–Ir 129 to 147°)"}, "lowest_mixture_of_other_formulas": [{"formula": "SO3", "space_group": "P2_1/c", "share_of_atoms": 0.652, "formation_energy_eV_per_atom": -1.117, "structure_is_from": "the Materials Project"}, {"formula": "IrO2", "space_group": "P4_2/mnm", "share_of_atoms": 0.326, "formation_energy_eV_per_atom": -0.949, "structure_is_from": "the Materials Project"}, {"formula": "Ir2S3", "space_group": "Pbcn", "share_of_atoms": 0.023, "formation_energy_eV_per_atom": -0.505, "structure_is_from": "the Materials Project"}], "energy_above_that_mixture_meV_per_atom": -45}, "notes_on_the_results": {"notes": ["Through its 6 O, each Ir shares corners with 6 S. Through its 4 O, S shares corners with 4 Ir.", "The relaxed crystal is itself among the listed phases, one built by analogy with a form of Rh₂S₃O₁₂.", "No moments survive from a start with parallel spins.", "The band gap is indirect, from a point near k = (0.06, 0.47, 0.47) to Γ. The least direct gap lies at a point near k = (0.01, 0.32, 0.73). Here k is in the reciprocal axes of the conventional cell."]}, "run_times": {"relaxation_and_ground_state": ["The learned potential PET-MAD, first guess at the structure, which DFT may not use (34 atoms): 10 s on 4 vCPUs (AMD EPYC).", "Our DFT code, r²SCAN single point, 2 runs (34 atoms): 7 s (98 k-points) and 9 s (25 k-points, spin-polarised) on 16 vCPUs (AMD EPYC).", "Our DFT code, r²SCAN single point (34 atoms, 16 k-points): 15 s on 4 vCPUs (AMD EPYC).", "Our DFT code, r²SCAN relaxation (34 atoms, 25 k-points, 7 steps): 11 s on 16 vCPUs (AMD EPYC).", "Our DFT code, r²SCAN single point with band energies, 3 runs (34 atoms, 25 k-points): from 10 s (bands at 30 k-points) to 17 s (bands at 43 k-points) on 16 vCPUs (AMD EPYC), summing to 42 s.", "Our DFT code, r²SCAN+SOC single point with band energies, 2 runs (34 atoms, 16 k-points): 18 s (with a search for the band edges over many further k-points) and 22 s (bands at 12 k-points) on 16 vCPUs (AMD EPYC).", "Together these used 31 vCPU-minutes."]}}